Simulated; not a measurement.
{"formula": "SrZrO3", "space_group": "I4/mcm", "property": "surface energy and band edges", "of": {"face": "(1 0 1)", "termination": "half a plane of SrO, with O at 0.27 Å beneath it as cut"}, "method": {"name": "r²SCAN on a slab, with HSE06 for the band edges that are marked so", "program": "dft", "known_error": "In our tests on ten faces, ionisation energies were on average 0.4 eV off in HSE06 and 0.8 in r²SCAN, and up to 1.1 and 1.7 too low (MgO), and seven faces' affinities 0.3 and 0.4 eV off on average, and up to 0.9 and 1.2; the surface energy is untested."}, "notes": ["The band edges are the crystal's own, and leave out the face's states in the gap.", "The cut leaves half of one plane on each side, and a face that ends in a whole plane can have very different values.", "The cut breaks 13.6 Sr–O (2.61 to 2.89 Å) and 10.2 Zr–O (2.09 Å) bonds per nm², besides 13.6 Sr–O (3.27 Å) contacts, for the two new faces together.", "The slab is bare and stoichiometric. A learned potential (PET-OMat) chose its cut and starting positions, from which r²SCAN relaxed it, with its middle held. A reconstruction may have been missed.", "The remaining notes are on the crystal's structure and ground state.", "A real form can lie above another if it is made at high pressure or temperature. DFT can also misrank two forms, as r²SCAN puts rutile above anatase, and hcp Co above bcc.", "The gap in r²SCAN is typically 20 to 30% too narrow, by our tests."], "caution": "Some of these results are doubtful; see the notes after them.", "values": {"surface_energy_J_per_m2": 1.61, "ionisation_energy_eV": 6.56, "electron_affinity_eV": 2.33, "ionisation_energy_hse06_eV": 7.26, "electron_affinity_hse06_eV": 2.04, "gap_at_face_eV": 3.78, "filled_surface_states_above_valence_top_eV": 0.45, "tensile_surface_stress_averaged_over_directions_N_per_m": -0.5, "outer_atoms_move_out_from_slab_middle_A": {"O": -0.32, "Sr": -0.03}}, "structure": {"cell": {"a": 5.771, "c": 8.358}, "sites": [["Sr", "4b", 0, 0.5, 0.25], ["Zr", "4c", 0, 0, 0], ["O", "4a", 0, 0, 0.25], ["O", "8h", 0.192, 0.692, 0]], "relaxed_in": "r²SCAN", "starting_structure": "a calculated one from the Materials Project", "slab": {"atoms": 100, "thickness_A": 23.7, "surface_cell": {"a": 5.77, "b": 10.16, "gamma": 90.0}}}, "ground_state": {"method": "r²SCAN", "program": "dft", "energy_above_hull_meV_per_atom": 10, "magnetic_order": "none"}, "notes_on_the_results": {"notes": ["Relaxing moves O atoms by up to 1.9 Å, so the values are of a face that has rearranged, and may no longer end as it was cut.", "The surface stress isn't converged with thickness: a thinner slab gives -0.2 N/m.", "The remaining notes are on the crystal's structure and ground state.", "The crystal lies 10 meV per atom above another structure of this formula, a measured one (COD 1528398) in space group Pnma."]}, "run_times": {"this_property": ["The learned potential PET-OMat, first guess at the structure, which DFT may not use (10 atoms): 7 s on 4 vCPUs (Intel Xeon).", "The learned potential PET-OMat, screening and relaxations of candidate slabs, 3 runs (at most 128 atoms): from 97 s (1 face) to 10 min (12 faces) on 16 vCPUs, summing to 14 min.", "r²SCAN single point, 5 runs (cell with vacuum): from 19 s (50 atoms, 16 k-points) to 61 s (100 atoms, 8 k-points) on 16 vCPUs (AMD EPYC), summing to 2.5 min.", "r²SCAN single point, 9 runs: from 6 s (10 atoms, 96 k-points) to 55 s (50 atoms, 16 k-points, cell with vacuum) on 4 vCPUs (AMD EPYC), summing to 3.7 min.", "r²SCAN relaxation in a fixed cell, 6 runs (cell with vacuum): from 10 s (30 atoms, 9 k-points, 6 steps) to 1.8 min (100 atoms, 6 k-points, 8 steps) on 16 vCPUs (AMD EPYC), summing to 3.2 min.", "r²SCAN single point with band energies, 3 runs (cell with vacuum): from 28 s (50 atoms, 16 k-points, bands at 17 k-points) to 2.0 min (100 atoms, 8 k-points, bands at 18 k-points) on 16 vCPUs (AMD EPYC), summing to 3.1 min.", "r²SCAN single point with band energies (10 atoms, 75 k-points, bands at 1 k-point): 3 s on 4 vCPUs (AMD EPYC).", "HSE06 single point with band energies (10 atoms, 75 k-points, bands at 3 k-points): 12 s on 16 vCPUs (AMD EPYC).", "HSE06 single point, 3 runs (cell with vacuum): from 1.9 min (30 atoms, 9 k-points) to 88 min (60 atoms, 6 k-points) on 16 vCPUs (AMD EPYC), summing to 93 min.", "Together these used 31 vCPU-hours.", "These runs were for 3 cuts of its faces together."]}}